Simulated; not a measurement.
{"material": "amorphous SiO₂/largely crystalline HfO₂ with an oxide layer of 75% Y and 25% Li", "family": "dipole layers between amorphous silica and largely crystalline hafnia", "design": {"dopant": "Li", "codopant": "Y", "share": 75}, "added_cations_1e14_per_cm2": {"Li": 1.81, "Y": 5.44}, "method": "Learned potentials made this structure. NEP89 quenched the two films, and PET-MAD relaxed them, and then, with every mass set to 25 u, melted the middle of the stack at 5000 K, held it at 3200 K for 4.5 ps, cooled it to 1400 K in 9 ps and then to 100 K, and relaxed it. r²SCAN at 500 eV (PAW, Γ point, dipole correction) then relaxed it for up to 12 steps, towards 0.12 eV/Å. Atoms tagged 0 stayed where the potentials put them, and those tagged 2 moved as one body. The undoped stacks' and crystalline oxides' values were calculated beforehand in the DFT code, with the same PAW files. A threshold shift is the vacuum step of a blank, which is the same stack with a layer of HfO₂, less this stack's.", "check_against_measurements": "This method missed its check: for six elements, differences between mean shifts were 0.32 V off, where 0.25 was allowed and predicting no change gives 0.44. That supports a large change's direction, and not its size. The other quantities are unchecked. No measured shift was compared for Li. Measured with Y alone, in other stacks: −0.14 V for 0.1 nm of its oxide, and −0.22 V for 0.7 nm (Zheng et al., IEEE Transactions on Electron Devices, 2022).", "limits": "There is no silicon channel, gate metal or fixed charge, and the layer was put at the interface by hand. The potentials have no explicit long-range electrostatics. PET-MAD's energies favour large dipoles more than r²SCAN's do, so it probably exaggerates differences between layers. The slab's free faces can set its gap. The melt's height is fixed by an assumed volume for each oxide, which the added thickness mostly repeats.", "note": "This is one small glass. Its step scatters from glass to glass by 0.6 to 1.2 V, depending on the layer, so only the mean of many is a prediction. A state's shares are as the DFT code divides it among the atoms, and another division would give other shares.", "zero_of_the_shifts": "The blank only adds HfO₂ to HfO₂, which should shift nothing, yet its vacuum step lies 0.26 ± 0.05 V from that of the stack with no layer, for an unknown cause. So the zero of these shifts is unsure by about that much, and those from the blank were mostly more negative than the measured ones.", "threshold_shift_of_all_cells_V": {"mean": -0.529, "standard_error": 0.073, "cells": 128, "mean_from_the_stack_with_no_layer": -0.265}, "r2SCAN": {"vacuum_step_hafnia_less_silica_eV": -0.369, "slab_gap_eV": 4.298, "highest_filled_state_shares": {"O": 0.96, "Si": 0.0, "Hf": 0.04, "Y": 0.0, "Li": 0.0}, "lowest_empty_state_shares": {"O": 0.39, "Si": 0.0, "Hf": 0.61, "Y": 0.0, "Li": 0.0}, "threshold_shift_V": -1.181, "largest_force_left_eV_per_angstrom": 0.04, "dopants": {"Li": {"effective_coordination_number": 2.62, "oxygen_bond_angstrom": 1.947, "share_of_its_oxygens_on_Si": 0.5, "share_of_its_oxygens_on_Hf": 0.5}, "Y": {"effective_coordination_number": 5.77, "oxygen_bond_angstrom": 2.27, "share_of_its_oxygens_on_Si": 0.56, "share_of_its_oxygens_on_Hf": 0.52}}, "Si_O_Si_bridges": 40, "oxygens_on_one_Si": 16, "O_O_bonds": 0}, "structure_from_the_learned_potentials": {"cell_angstrom": [10.5, 10.5, 29.0], "elements": "O O Si O O O O O O O Si O O O Si Si O O Si Si O O Si Si O O Si O Si Si O Si Si Si Si Si O Si Si O Si O Si O O O O O Si O O O O O O Si O O O O O O O Si O O Si O O O O O Hf O O Hf O O O O O Hf Hf Hf O Hf O O O O Hf O O O Hf O O Hf Hf O O O O O O O Hf O O O Hf Hf Hf O O O O O O O O Hf O O O Hf Hf Hf O Hf O Hf O O Hf O O O O Hf Hf Hf O O O O O Y Y O Y Y O Li O Li O O O O Y Y", "tags": "010111010010110100001001011111000111000000000101000011110111110111111000211212212211112222212211112211211212211121122121221121121222211211221221111111111111111111", "positions_angstrom": [[8.918, 8.432, 8.549], [10.294, 6.559, 15.079], [9.775, 1.052, 7.316], [7.803, 10.061, 10.249], [6.043, 4.094, 13.909], [5.693, 0.656, 11.334], [4.837, 8.443, 8.147], [8.546, 4.049, 14.683], [6.283, 1.078, 8.763], [0.777, 1.049, 6.728], [7.356, 7.205, 12.213], [5.702, 6.305, 5.719], [0.433, 0.58, 11.399], [4.805, 6.558, 10.076], [7.134, 6.383, 6.591], [0.234, 9.669, 12.152], [3.78, 4.45, 5.464], [2.109, 9.531, 5.604], [1.842, 8.138, 6.445], [5.511, 2.351, 8.118], [8.627, 6.615, 13.01], [2.535, 3.349, 7.418], [4.111, 5.93, 6.115], [8.694, 3.352, 10.598], [6.579, 3.515, 7.895], [10.23, 9.734, 13.682], [0.4, 1.565, 10.124], [4.058, 7.91, 12.092], [0.3, 5.542, 16.217], [8.556, 8.679, 10.09], [4.159, 5.885, 7.739], [8.142, 3.76, 7.617], [2.794, 3.078, 8.987], [7.834, 1.204, 15.163], [2.158, 4.714, 11.585], [7.478, 3.552, 13.548], [8.94, 2.442, 7.016], [2.239, 0.499, 6.302], [9.228, 8.556, 6.959], [8.087, 7.658, 6.189], [5.133, 6.892, 8.582], [8.111, 5.044, 6.592], [3.501, 2.99, 6.153], [4.367, 2.756, 9.186], [4.866, 2.257, 6.643], [1.656, 8.86, 11.957], [2.849, 6.98, 5.796], [3.615, 5.297, 12.042], [3.508, 9.333, 8.477], [3.264, 0.193, 7.583], [6.653, 6.576, 8.133], [2.259, 8.384, 8.014], [7.679, 7.442, 10.633], [0.957, 5.8, 11.643], [1.762, 3.703, 12.8], [3.237, 9.246, 11.704], [0.204, 7.961, 6.502], [2.368, 4.252, 10.024], [7.712, 2.116, 10.59], [6.069, 6.229, 12.304], [7.029, 8.586, 12.98], [8.322, 4.012, 12.099], [8.663, 4.085, 9.128], [6.815, 0.824, 10.258], [3.4, 9.583, 10.095], [7.506, 1.87, 13.653], [4.622, 6.467, 11.662], [1.856, 1.829, 9.494], [10.252, 2.929, 10.734], [9.102, 10.183, 6.707], [2.8, 1.732, 5.371], [9.939, 0.973, 8.936], [10.439, 8.121, 23.203], [5.017, 0.35, 20.056], [8.602, 2.687, 18.686], [6.938, 2.873, 23.205], [1.962, 5.749, 19.977], [1.692, 4.166, 23.577], [3.439, 1.398, 21.815], [5.061, 8.396, 19.331], [10.437, 9.372, 21.619], [3.439, 2.872, 23.203], [5.13, 1.722, 17.103], [9.547, 8.99, 18.488], [0.093, 0.352, 17.854], [0.066, 5.38, 19.218], [8.689, 1.727, 23.629], [3.439, 6.649, 21.817], [6.94, 6.648, 21.817], [8.687, 9.416, 23.577], [8.689, 5.536, 22.104], [6.149, 10.281, 17.639], [10.44, 6.65, 21.813], [1.688, 1.725, 23.627], [0.247, 10.482, 15.788], [2.643, 8.232, 18.502], [1.664, 8.958, 15.801], [10.414, 1.656, 19.37], [3.439, 8.122, 23.204], [5.188, 1.726, 23.629], [3.512, 0.568, 17.596], [9.489, 8.978, 16.516], [10.438, 1.399, 21.816], [7.038, 2.113, 16.266], [10.338, 7.362, 19.001], [5.189, 6.976, 23.629], [3.723, 6.731, 19.441], [6.938, 9.371, 21.62], [10.438, 4.123, 21.623], [7.625, 8.366, 18.576], [5.859, 8.207, 17.253], [6.73, 9.908, 19.536], [6.94, 8.121, 23.204], [1.672, 0.477, 19.982], [4.47, 6.517, 17.55], [5.185, 4.166, 23.578], [8.685, 4.168, 23.579], [7.01, 4.528, 17.403], [6.939, 1.399, 21.817], [4.247, 3.361, 16.336], [8.691, 6.975, 23.629], [5.189, 0.285, 22.104], [8.698, 0.083, 19.85], [0.695, 3.342, 18.954], [3.438, 4.122, 21.619], [8.58, 3.409, 16.817], [6.863, 4.15, 19.394], [1.688, 0.286, 22.102], [5.262, 5.424, 19.956], [5.188, 5.536, 22.105], [5.188, 9.416, 23.577], [8.687, 0.287, 22.104], [6.938, 4.121, 21.621], [4.373, 8.607, 15.973], [3.306, 10.002, 19.238], [1.687, 9.416, 23.575], [1.437, 6.016, 17.258], [8.658, 5.218, 19.966], [3.439, 9.37, 21.62], [10.439, 2.872, 23.205], [2.798, 7.318, 16.399], [1.688, 5.536, 22.105], [1.688, 6.976, 23.629], [1.689, 1.295, 15.236], [0.681, 4.213, 15.369], [9.864, 8.719, 11.094], [4.998, 0.985, 15.116], [5.943, 10.5, 13.299], [5.43, 5.177, 15.74], [7.516, 10.17, 14.975], [2.581, 3.389, 14.866], [8.489, 8.072, 14.775], [3.328, 5.839, 15.168], [3.935, 2.949, 20.113], [9.656, 5.093, 17.299], [0.816, 7.412, 10.915], [3.669, 10.258, 12.877], [9.336, 1.563, 15.68], [6.818, 7.124, 15.918], [5.548, 2.721, 18.916], [10.209, 5.054, 13.36], [3.268, 10.309, 15.096]]}, "structure_after_r2SCAN": {"cell_angstrom": [10.5, 10.5, 29.0], "elements": "O O Si O O O O O O O Si O O O Si Si O O Si Si O O Si Si O O Si O Si Si O Si Si Si Si Si O Si Si O Si O Si O O O O O Si O O O O O O Si O O O O O O O Si O O Si O O O O O Hf O O Hf O O O O O Hf Hf Hf O Hf O O O O Hf O O O Hf O O Hf Hf O O O O O O O Hf O O O Hf Hf Hf O O O O O O O O Hf O O O Hf Hf Hf O Hf O Hf O O Hf O O O O Hf Hf Hf O O O O O Y Y O Y Y O Li O Li O O O O Y Y", "tags": "010111010010110100001001011111000111000000000101000011110111110111111000211212212211112222212211112211211212211121122121221121121222211211221221111111111111111111", "positions_angstrom": [[8.918, 8.432, 8.549], [10.524, 6.618, 14.848], [9.775, 1.052, 7.316], [7.756, 10.006, 10.237], [6.086, 4.037, 13.757], [5.717, 0.719, 11.335], [4.837, 8.443, 8.147], [8.612, 4.098, 14.523], [6.283, 1.078, 8.763], [0.777, 1.049, 6.728], [7.42, 7.173, 12.172], [5.702, 6.305, 5.719], [0.475, 0.589, 11.363], [4.844, 6.565, 10.08], [7.134, 6.383, 6.591], [0.298, 9.658, 12.063], [3.78, 4.45, 5.464], [2.109, 9.531, 5.604], [1.842, 8.138, 6.445], [5.511, 2.351, 8.118], [8.703, 6.579, 12.926], [2.535, 3.349, 7.418], [4.111, 5.93, 6.115], [8.727, 3.331, 10.56], [6.579, 3.515, 7.895], [10.303, 9.74, 13.584], [0.419, 1.573, 10.101], [4.123, 7.946, 12.083], [0.504, 5.643, 16.03], [8.556, 8.655, 10.084], [4.159, 5.885, 7.739], [8.142, 3.76, 7.617], [2.794, 3.078, 8.987], [8.014, 1.236, 15.018], [2.194, 4.767, 11.513], [7.536, 3.54, 13.422], [8.94, 2.442, 7.016], [2.239, 0.499, 6.302], [9.228, 8.556, 6.959], [8.087, 7.658, 6.189], [5.133, 6.892, 8.582], [8.111, 5.044, 6.592], [3.501, 2.99, 6.153], [4.367, 2.756, 9.186], [4.866, 2.257, 6.643], [1.711, 8.855, 11.868], [2.849, 6.98, 5.796], [3.649, 5.32, 12.0], [3.508, 9.333, 8.477], [3.264, 0.193, 7.583], [6.653, 6.576, 8.133], [2.259, 8.384, 8.014], [7.717, 7.377, 10.584], [1.006, 5.861, 11.53], [1.788, 3.749, 12.705], [3.291, 9.277, 11.698], [0.204, 7.961, 6.502], [2.385, 4.288, 9.962], [7.815, 2.051, 10.544], [6.1, 6.251, 12.331], [7.172, 8.591, 12.885], [8.329, 4.043, 11.991], [8.663, 4.085, 9.128], [6.834, 0.817, 10.248], [3.437, 9.603, 10.082], [7.658, 1.874, 13.512], [4.663, 6.494, 11.667], [1.876, 1.826, 9.479], [10.295, 2.949, 10.698], [9.102, 10.183, 6.707], [2.8, 1.732, 5.371], [9.939, 0.973, 8.936], [10.736, 8.266, 22.931], [5.302, 0.464, 19.79], [8.863, 2.807, 18.48], [7.236, 3.018, 22.933], [2.246, 5.857, 19.716], [1.989, 4.311, 23.305], [3.736, 1.542, 21.544], [5.328, 8.495, 19.096], [10.734, 9.517, 21.347], [3.736, 3.016, 22.931], [5.39, 1.868, 16.945], [9.824, 9.088, 18.281], [0.355, 0.436, 17.62], [0.337, 5.489, 18.986], [8.986, 1.872, 23.358], [3.736, 6.793, 21.546], [7.237, 6.792, 21.545], [8.984, 9.561, 23.305], [8.986, 5.68, 21.833], [6.374, 10.376, 17.403], [10.737, 6.795, 21.542], [1.985, 1.87, 23.356], [0.44, 10.557, 15.566], [2.93, 8.345, 18.23], [1.889, 9.035, 15.55], [10.702, 1.759, 19.121], [3.736, 8.266, 22.933], [5.486, 1.87, 23.357], [3.772, 0.674, 17.381], [9.758, 9.025, 16.325], [10.736, 1.544, 21.545], [7.292, 2.179, 16.138], [10.634, 7.476, 18.788], [5.487, 7.12, 23.357], [3.999, 6.826, 19.183], [7.235, 9.516, 21.349], [10.735, 4.267, 21.351], [7.893, 8.484, 18.329], [6.091, 8.304, 17.024], [7.017, 10.025, 19.274], [7.237, 8.265, 22.932], [1.972, 0.611, 19.72], [4.708, 6.615, 17.286], [5.482, 4.311, 23.306], [8.983, 4.312, 23.307], [7.266, 4.603, 17.159], [7.236, 1.543, 21.546], [4.437, 3.467, 16.197], [8.988, 7.12, 23.358], [5.486, 0.43, 21.832], [8.982, 0.214, 19.596], [0.944, 3.442, 18.627], [3.736, 4.266, 21.348], [8.869, 3.504, 16.596], [7.161, 4.274, 19.15], [1.985, 0.431, 21.83], [5.564, 5.568, 19.682], [5.486, 5.681, 21.833], [5.485, 9.56, 23.306], [8.985, 0.432, 21.832], [7.236, 4.265, 21.35], [4.628, 8.689, 15.694], [3.591, 10.087, 19.019], [1.984, 9.561, 23.304], [1.682, 6.112, 17.017], [8.935, 5.363, 19.718], [3.736, 9.515, 21.348], [10.736, 3.016, 22.933], [3.036, 7.416, 16.127], [1.985, 5.681, 21.833], [1.985, 7.12, 23.358], [1.856, 1.419, 15.081], [0.775, 4.234, 15.259], [9.9, 8.724, 11.03], [5.24, 1.123, 14.958], [6.04, 10.456, 13.252], [5.655, 5.255, 15.557], [7.694, 10.196, 14.872], [2.758, 3.513, 14.739], [8.716, 8.119, 14.621], [3.527, 5.887, 14.946], [4.213, 3.056, 19.882], [9.845, 5.263, 17.112], [0.88, 7.445, 10.732], [3.718, 10.294, 12.854], [9.539, 1.618, 15.452], [7.046, 7.182, 15.73], [5.82, 2.844, 18.738], [10.29, 5.041, 13.235], [3.476, 10.495, 15.107]]}, "run_times": ["melt and quench of 2 cells with the learned potential PET-MAD, 64 runs (162 atoms): 1,920 to 5,790 s each on 4 vCPUs (AMD EPYC, Intel Xeon).", "r²SCAN relaxation, 128 runs (162 atoms): 92 to 1,271 s each on 16 vCPUs (AMD EPYC, Intel Xeon).", "HSE06 single point, 4 runs (162 atoms): 438 to 804 s each on 16 vCPUs (AMD EPYC, Intel Xeon)."]}